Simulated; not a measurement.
{"formula": "HfTi2B6", "space_group": "P6/mmm", "property": "Bader charges", "method": {"name": "r²SCAN, with Bader's analysis of the density", "program": "our DFT code", "known_error": "In our tests on over 100 crystals, our DFT code's and VASP's mean charges of an element differed by 0.01 e in the median, and by about 0.3 e at most, in perchlorates, where our DFT code's match a calculation with all the electrons."}, "notes": ["A Bader charge is not an oxidation state: in a salt it's usually smaller, and in an alloy it also counts how the atoms share the space.", "Our own script averages the atoms' charges, and gives any maximum of the density on a bond between two like atoms of a non-metal or metalloid to those atoms.", "Electrons between the atoms, as in an electride, count as an atom's unless the density has a maximum there.", "The values leave out spin–orbit coupling."], "structure": {"cell": {"a": 5.307, "c": 3.326}, "sites": [["Hf", "1a", 0, 0, 0], ["Ti", "2c", "1/3", "2/3", 0], ["B", "6k", 0.3371, 0, 0.5]], "relaxed_in": "r²SCAN", "starting_structure": "a calculated one from the Alexandria database"}, "values": {"mean_charges_e": {"Hf": 1.69, "Ti": 1.53, "B": -0.79}, "mean_basin_volumes_Å3": {"Hf": 11.0, "Ti": 8.6, "B": 8.8}}, "ground_state": {"method": "r²SCAN", "program": "our DFT code", "energy_above_hull_meV_per_atom": 23, "magnetic_order": "none"}, "run_times": {"this_property": ["Our DFT code, r²SCAN single point with Bader charges (9 atoms, 1,500 k-points): 20 s on 4 vCPUs (AMD EPYC)."]}}